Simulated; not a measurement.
{"formula": "CsPuWO6", "space_group": "Imma", "property": "magnetic ground state among collinear orders", "method": {"name": "r²SCAN", "program": "dft", "known_error": "On compounds of Ce, Yb and the actinides in our tests, it told rightly whether a magnet has a net moment or is an antiferromagnet in 29 of 41, and gave moments to 30 of 43 that have no magnetic order."}, "notes": ["The moments are spins alone, and a site's is that within a sphere whose radius is about 0.4 of its atom's shortest bond.", "A label such as O2 counts that element's sites, in the structure's order.", "The values with spin–orbit coupling rest on a further run, with no atom moved and the spins started along c. All the others leave it out. A small change in an actinide's spin doesn't show that the coupling matters little.", "A partly filled 5f shell has several states in r²SCAN, and a calculation can end in one that is up to 0.1 eV per atom above the lowest, with another gap and another ranking of the magnetic orders.", "The moments on plutonium are the spins alone, without the orbital moment, which opposes the spin and is usually as large or larger. The real moments on plutonium, and their order, may be quite different, or they may vanish.", "The fillings of the 5f orbitals in these states weren't compared, so some of the difference between them may not be a coupling of the spins.", "r²SCAN puts the filled 5f levels of plutonium too high and the empty ones too low, so the real gap may be much wider than r²SCAN's, as it was by 1.5 to 2 eV in our tests of three dioxides.", "With spin–orbit coupling a gap in r²SCAN is usually too narrow, so it needn't be nearer the real one than the gap without."], "caution": "Some of these results are doubtful; see the notes after them.", "values": {"magnetic_order": "antiferromagnetic", "kind_of_order_is_decided_in_this_method": true, "net_moment_μB_per_formula_unit": 0.0, "site_moments_μB": {"Pu": [2.7, -2.7], "O2": [0.09, -0.09]}, "with_spin_orbit": {"sizes_of_spin_moments_μB": {"Pu": 2.51}}, "without_it_on_the_same_k_points": {"sizes_of_spin_moments_μB": {"Pu": 2.7}}, "list_of_orders": [{"order": "the ground state's order (spins opposed in none of the Pu–Pu pairs at 3.87 Å, half at 6.54 Å and all at 7.42 Å)", "energy_meV_per_magnetic_atom": -87}, {"order": "spins opposed in half of the Pu–Pu pairs at 3.87 Å, half at 6.54 Å and all at 7.42 Å", "energy_meV_per_magnetic_atom": -78}, {"order": "spins opposed in all of the Pu–Pu pairs at 3.87 Å, none at 6.54 Å and none at 7.42 Å", "energy_meV_per_magnetic_atom": -72}, {"order": "spins opposed in all of the Pu–Pu pairs at 3.87 Å, half at 6.54 Å and all at 7.42 Å", "energy_meV_per_magnetic_atom": -70}, {"order": "parallel spins", "energy_meV_per_magnetic_atom": 0}]}, "structure": {"cell": {"a": 7.426, "b": 7.707, "c": 10.764}, "sites": [["Cs", "4e", 0, 0.25, 0.6168], ["Pu", "4a", 0, 0, 0], ["W", "4c", 0.25, 0.25, 0.25], ["O", "4e", 0, 0.25, 0.296], ["O", "4e", 0, 0.25, 0.9235], ["O", "16j", 0.2044, 0.074, 0.1297]], "relaxed_in": "r²SCAN", "starting_structure": "a calculated one from the Alexandria database"}, "ground_state": {"method": "r²SCAN", "program": "dft", "energy_above_hull_meV_per_atom": 59}, "notes_on_the_results": {"notes": ["By their coarse meshes of k-points, the list's energies can be several meV off.", "Spins are parallel out to 3.85 Å, and opposed in half of the Pu–Pu pairs at 6.54 Å and in all at 7.43 Å. The spins form alternating (101) layers, 6.1 Å apart.", "This is the lowest state found from nine collinear starts. The list's distances and energies, per Pu, are from rougher runs with fewer k-points, on the structure relaxed from parallel spins. With the two compared states relaxed and with the full k-points, this state lies 91 meV per Pu below parallel spins. The list leaves out further states, from −69 up.", "In its magnetic order, a distortion shifts atoms by up to 0.03 Å, which is averaged out in the structure that is given.", "The ground state's band edges weren't searched for again with spin–orbit coupling, so its gap with that may be too wide."]}}